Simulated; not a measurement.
{"material": "amorphous Y₀.₇Nd₀.₃O₁.₅ on monolayer WSe₂", "family": "amorphous insulators on monolayer channels", "design": {"channel": "WSe2", "host": "Y", "guest": "Nd", "share": 0.3, "nitrogen": 0}, "what": "one cell of amorphous Y₀.₇Nd₀.₃O₁.₅", "formula": "Nd12Y28O60", "method": "Quenched from the melt with the learned potential PET-MAD, which also gave the vibrations, and relaxed with its cell in r²SCAN (our DFT code). The gap with vibrations is from one snapshot, so its difference from the gap at rest is noisy. A gap is at Γ. It passes over one filled level for every 20 anions, and up to as many empty ones that are spread over fewer than ten atoms. The optical permittivity is from r²SCAN in VASP.", "check_against_measurements": {"summary": "This method failed its check, against 20 barriers for holes by photoemission on MoS₂ and WS₂ of one or more layers. A change of insulator was 1.31 eV off (root mean square), where 0.5 was allowed and predicting no change gives 1.28. The values were 1.0 eV off, and the worst, one each of TiO₂ and ZnO, 2.5 eV. Three changes of channel on silica were 0.95 eV off, against 0.57. Six conduction edges by internal photoemission were from 0.4 eV too low to 1.4 eV too high. These figures are from before hydrogen was tethered to the anions in the melt. The channel's gap, which the barrier for electrons subtracts, is unchecked, as are the density, the permittivity and the bonds.", "properties": {}}, "known_limit": "Where our DFT code holds a lanthanide's 4f shell in the core, it uses pslibrary's PAW files with an added f projector. That projector was set by agreement with VASP, so a repeat in VASP isn't wholly independent.", "caveats": ["The learned potential treated Nd as La. DFT has Nd with its 4f shell in the core, so the edges leave out any 4f levels.", "By our own rule, a cell is partly crystallised if its cations' strongest Bragg peak is over half a perfect crystal's. Glassy ones have 0.15 to 0.4 of it, and some lie between.", "The hybrid's gaps of these glasses can miss those of real films by about 2 eV either way. Silica's is 9.9 eV against a measured 8.9 (Afanas'ev and Stesmans, 2000)."], "quench_ps": 13.8, "partly_crystallised": true, "density_g_cm3": 5.433, "optical_permittivity_zz": 3.829, "gap_ev": {"r2scan": 3.73, "hse06": 4.7, "dielectric_dependent_pbe0": 5.531, "dielectric_dependent_pbe0_with_vibrations": 5.343}, "cations": {"Nd": {"anions_around": 6.083, "median_bond_angstrom": 2.369}, "Y": {"anions_around": 5.857, "median_bond_angstrom": 2.272}}, "largest_force_left_ev_angstrom": 0.031, "structure_from_learned_potential": {"lattice_angstrom": [[11.739, 0.0, 0.0], [0.0, 11.739, 0.0], [0.0, 0.0, 11.739]], "sites_fractional": [["O", 0.9934, 0.4363, 0.1056], ["Nd", 0.4351, 0.5247, 0.3793], ["Y", 0.9983, 0.7158, 0.6933], ["O", 0.3844, 0.0005, 0.174], ["Nd", 0.7525, 0.5938, 0.5065], ["O", 0.8515, 0.4633, 0.3776], ["Y", 0.5923, 0.5581, 0.8098], ["Nd", 0.0038, 0.1397, 0.4262], ["O", 0.4164, 0.1954, 0.64], ["Y", 0.5634, 0.8144, 0.9541], ["Y", 0.7983, 0.143, 0.6673], ["O", 0.6899, 0.2744, 0.7548], ["O", 0.9098, 0.104, 0.8202], ["O", 0.3095, 0.2241, 0.0852], ["O", 0.1464, 0.1375, 0.5833], ["Y", 0.0733, 0.8863, 0.1539], ["O", 0.6407, 0.1688, 0.2748], ["O", 0.7478, 0.8219, 0.8708], ["Y", 0.8278, 0.4143, 0.7483], ["O", 0.6635, 0.4846, 0.6519], ["O", 0.6676, 0.2179, 0.5172], ["Y", 0.3006, 0.2562, 0.4959], ["O", 0.4193, 0.1461, 0.3893], ["O", 0.9722, 0.6419, 0.8655], ["O", 0.0573, 0.8372, 0.5442], ["O", 0.1816, 0.1693, 0.3402], ["O", 0.2462, 0.6312, 0.8611], ["O", 0.8362, 0.7577, 0.6009], ["O", 0.9295, 0.9364, 0.0213], ["Y", 0.9088, 0.2929, 0.0161], ["Y", 0.7719, 0.0076, 0.9261], ["Y", 0.0874, 0.5056, 0.9265], ["O", 0.4348, 0.9387, 0.8992], ["O", 0.2312, 0.4353, 0.0318], ["O", 0.7191, 0.4446, 0.9131], ["O", 0.3266, 0.3742, 0.3091], ["Y", 0.2703, 0.8209, 0.8683], ["O", 0.0996, 0.8778, 0.7889], ["Y", 0.6157, 0.2803, 0.9278], ["Y", 0.6322, 0.7854, 0.3153], ["O", 0.2015, 0.1535, 0.8489], ["O", 0.8815, 0.216, 0.2919], ["O", 0.3387, 0.6599, 0.4927], ["Y", 0.1718, 0.9596, 0.6328], ["Nd", 0.2872, 0.523, 0.6727], ["O", 0.3343, 0.8982, 0.7022], ["Y", 0.4299, 0.8224, 0.5402], ["Y", 0.9344, 0.5859, 0.2295], ["Nd", 0.4669, 0.2594, 0.2172], ["O", 0.0712, 0.6004, 0.3584], ["Y", 0.1742, 0.7334, 0.4403], ["Y", 0.0593, 0.0405, 0.9147], ["O", 0.9726, 0.3654, 0.859], ["Y", 0.88, 0.7438, 0.9884], ["O", 0.5434, 0.7332, 0.7617], ["O", 0.0412, 0.18, 0.0565], ["Y", 0.5537, 0.3207, 0.6297], ["Y", 0.468, 0.0463, 0.7434], ["O", 0.5063, 0.6644, 0.2276], ["O", 0.1937, 0.401, 0.8015], ["O", 0.5469, 0.9639, 0.5862], ["O", 0.594, 0.4171, 0.3037], ["Y", 0.5811, 0.0602, 0.4265], ["Nd", 0.8908, 0.8649, 0.4359], ["O", 0.7975, 0.6291, 0.1047], ["O", 0.5122, 0.3813, 0.0559], ["Nd", 0.0236, 0.4693, 0.5008], ["O", 0.0131, 0.7215, 0.1237], ["Y", 0.0914, 0.2641, 0.7216], ["Nd", 0.7902, 0.0549, 0.1987], ["Y", 0.3413, 0.0563, 0.0088], ["Nd", 0.1591, 0.3075, 0.1766], ["Nd", 0.6459, 0.5214, 0.1212], ["Y", 0.7379, 0.3076, 0.3651], ["O", 0.8725, 0.0349, 0.5371], ["O", 0.3772, 0.7585, 0.0244], ["O", 0.4451, 0.4452, 0.8187], ["O", 0.4163, 0.4158, 0.5414], ["Nd", 0.6827, 0.8451, 0.681], ["O", 0.5961, 0.7206, 0.4869], ["O", 0.2698, 0.9059, 0.4828], ["Y", 0.2959, 0.017, 0.3383], ["O", 0.1751, 0.3714, 0.5764], ["O", 0.4739, 0.8903, 0.3591], ["O", 0.718, 0.9472, 0.3508], ["O", 0.4608, 0.1768, 0.8949], ["Nd", 0.3746, 0.5645, 0.0025], ["O", 0.922, 0.2885, 0.6237], ["O", 0.749, 0.1818, 0.0207], ["O", 0.5653, 0.6284, 0.9802], ["O", 0.6674, 0.0303, 0.7729], ["Y", 0.3176, 0.3034, 0.9053], ["O", 0.9771, 0.9788, 0.2914], ["O", 0.9043, 0.5426, 0.6356], ["Y", 0.3837, 0.8152, 0.198], ["O", 0.1922, 0.9383, 0.0098], ["O", 0.8033, 0.7052, 0.3412], ["O", 0.6688, 0.9214, 0.0733], ["O", 0.2163, 0.8326, 0.2691], ["O", 0.1277, 0.6183, 0.6013]]}, "structure_after_r2scan": {"lattice_angstrom": [[11.717, -0.142, 0.113], [-0.142, 11.637, -0.033], [0.113, -0.033, 11.615]], "sites_fractional": [["O", 0.0015, 0.4371, 0.1141], ["Nd", 0.4466, 0.5294, 0.3846], ["Y", 0.9933, 0.7192, 0.6974], ["O", 0.386, 0.9991, 0.1766], ["Nd", 0.7548, 0.596, 0.5082], ["O", 0.8517, 0.4638, 0.3878], ["Y", 0.5884, 0.5615, 0.8037], ["Nd", 0.0015, 0.1443, 0.4189], ["O", 0.4128, 0.1934, 0.6382], ["Y", 0.5625, 0.8184, 0.9546], ["Y", 0.7986, 0.147, 0.6643], ["O", 0.6895, 0.2753, 0.7549], ["O", 0.9171, 0.1002, 0.8127], ["O", 0.314, 0.2246, 0.0876], ["O", 0.1424, 0.1372, 0.5749], ["Y", 0.0729, 0.8876, 0.1558], ["O", 0.6411, 0.1658, 0.2687], ["O", 0.7504, 0.8208, 0.8699], ["Y", 0.8267, 0.4194, 0.7564], ["O", 0.6635, 0.4832, 0.65], ["O", 0.6677, 0.2166, 0.5139], ["Y", 0.3003, 0.261, 0.4927], ["O", 0.4186, 0.1453, 0.3885], ["O", 0.967, 0.6387, 0.8708], ["O", 0.0558, 0.8399, 0.5442], ["O", 0.1808, 0.1735, 0.3353], ["O", 0.2436, 0.6318, 0.8579], ["O", 0.83, 0.7614, 0.6013], ["O", 0.9276, 0.9394, 0.0286], ["Y", 0.916, 0.2885, 0.0338], ["Y", 0.7793, 0.0068, 0.924], ["Y", 0.0864, 0.505, 0.9296], ["O", 0.4371, 0.9406, 0.899], ["O", 0.2335, 0.4361, 0.0312], ["O", 0.71, 0.4494, 0.914], ["O", 0.3318, 0.3772, 0.3105], ["Y", 0.2694, 0.8217, 0.8675], ["O", 0.099, 0.8777, 0.7909], ["Y", 0.6209, 0.2735, 0.9318], ["Y", 0.64, 0.7772, 0.304], ["O", 0.2034, 0.1496, 0.841], ["O", 0.8838, 0.2217, 0.2794], ["O", 0.3354, 0.6551, 0.4931], ["Y", 0.1738, 0.963, 0.6331], ["Nd", 0.2825, 0.5203, 0.6707], ["O", 0.335, 0.8993, 0.7022], ["Y", 0.4334, 0.8158, 0.5391], ["Y", 0.9331, 0.5833, 0.236], ["Nd", 0.4671, 0.2624, 0.2202], ["O", 0.0688, 0.5987, 0.3632], ["Y", 0.1738, 0.7314, 0.4444], ["Y", 0.063, 0.0405, 0.9151], ["O", 0.9665, 0.3627, 0.8672], ["Y", 0.8746, 0.741, 0.9955], ["O", 0.5414, 0.7368, 0.7528], ["O", 0.0529, 0.1818, 0.0577], ["Y", 0.554, 0.3189, 0.6278], ["Y", 0.4678, 0.0459, 0.7404], ["O", 0.5027, 0.6567, 0.2194], ["O", 0.1894, 0.3974, 0.8022], ["O", 0.553, 0.9599, 0.5842], ["O", 0.5981, 0.4178, 0.2977], ["Y", 0.5798, 0.0551, 0.4196], ["Nd", 0.8915, 0.8683, 0.4386], ["O", 0.7929, 0.6256, 0.116], ["O", 0.5122, 0.3728, 0.0531], ["Nd", 0.0201, 0.4726, 0.5103], ["O", 0.0107, 0.7215, 0.1247], ["Y", 0.0872, 0.2606, 0.7204], ["Nd", 0.7911, 0.0506, 0.1989], ["Y", 0.344, 0.0567, 0.0118], ["Nd", 0.1682, 0.3128, 0.179], ["Nd", 0.6331, 0.5218, 0.1142], ["Y", 0.7385, 0.3076, 0.36], ["O", 0.8698, 0.0397, 0.5319], ["O", 0.3737, 0.7625, 0.0249], ["O", 0.4334, 0.4576, 0.8186], ["O", 0.4188, 0.4171, 0.5457], ["Nd", 0.684, 0.8514, 0.685], ["O", 0.586, 0.6929, 0.4674], ["O", 0.2759, 0.9044, 0.4844], ["Y", 0.2897, 0.0192, 0.3386], ["O", 0.1721, 0.3738, 0.5737], ["O", 0.4815, 0.8821, 0.3568], ["O", 0.7208, 0.9425, 0.3502], ["O", 0.4619, 0.1787, 0.8907], ["Nd", 0.3711, 0.5699, 0.9932], ["O", 0.9235, 0.294, 0.6206], ["O", 0.7556, 0.1753, 0.0227], ["O", 0.5623, 0.6332, 0.9748], ["O", 0.6698, 0.0318, 0.7763], ["Y", 0.318, 0.3039, 0.9033], ["O", 0.9781, 0.9832, 0.2945], ["O", 0.9003, 0.5492, 0.641], ["Y", 0.3831, 0.8125, 0.2026], ["O", 0.1916, 0.9398, 0.0108], ["O", 0.81, 0.7085, 0.3458], ["O", 0.6722, 0.9145, 0.0797], ["O", 0.2129, 0.8337, 0.2713], ["O", 0.1247, 0.6209, 0.6082]]}, "run_times": ["r²SCAN and HSE06 on the channel in our DFT code, 2 runs (3 to 12 atoms): 24 to 45 s each on 16 vCPUs (AMD EPYC, Intel Xeon).", "melt, quench and vibrations of the glass with PET-MAD, 6 runs (100 atoms): 1,949 to 3,194 s each on 4 vCPUs (AMD EPYC).", "r²SCAN relaxation of the glass in our DFT code, 6 runs (100 atoms): 125 to 705 s each on 16 vCPUs (AMD EPYC).", "levels of the glass in our DFT code, once with HSE06 and twice with dielectric-dependent PBE0, 6 runs (100 atoms): 237 to 841 s each on 16 vCPUs (AMD EPYC, Intel Xeon).", "melt and quench of the film with PET-MAD, 16 runs (127 atoms): 1,577 to 3,429 s each on 4 vCPUs (AMD EPYC).", "relaxation of the sheet on the film with PET-MAD and D3, 16 runs (163 atoms): 368 to 1,013 s each on 4 vCPUs (AMD EPYC).", "r²SCAN+rVV10 relaxation of the stack in our DFT code, 16 runs (163 atoms): 98 to 196 s each on 16 vCPUs (AMD EPYC, Intel Xeon)."]}